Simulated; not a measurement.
{"formula": "Sr3ZnPtO6", "space_group": "R-3c", "property": "point defect", "of": {"defect": "Zn vacancy"}, "method": {"name": "r²SCAN supercell at one k-point, searched from several starting structures in PBEsol, corrected for its size, and set against HSE06's band edges", "program": "VASP 6.6.1, with our DFT code for the band edges and the permittivity, and pydefect 0.10.1 for the correction"}, "notes": ["Charges from +2 to −2 were calculated, in a supercell of 66 atoms whose images lie 9.6 Å apart. There, at one mean-value k-point, away from Γ, VASP relaxed 30 defect structures with PBEsol, and then, with r²SCAN, the best at each charge that the defect held. A relaxation stops, often at its first step in the second functional, once it is predicted to gain under 4 meV more in the first or 8 meV in the second, and that gain is counted. One that runs out of steps may have up to 50 meV left. The size correction (after Kumagai and Oba) uses a static permittivity of 12.9 to 13.5 by axis.", "At a charge of 0 or above, the vacancy's holes can bond the anions around it in many ways. So further starting structures brought those anions together, or moved one towards the empty site. The most promising new structures, if any, were also relaxed in r²SCAN, and count where it finds them clearly lower. A still lower one isn't ruled out. This method has missed carriers that trap themselves on low-spin Co in its oxides, so it may miss one on Pt here, and a level near a band edge may in truth be deeper.", "The remaining notes are on the crystal's structure and ground state.", "In our tests on compounds of Rh, Ir, Pd, Pt or Au with oxygen or a halogen, the gap in r²SCAN was typically 30 to 50% narrower than HSE06's, which may itself be too wide."], "caution": "Some of these results are doubtful; see the notes after them.", "structure": {"cell": {"a": 9.602, "c": 11.245}, "sites": [["Sr", "18e", 0.3644, 0, 0.25], ["Zn", "6a", 0, 0, 0.25], ["Pt", "6b", 0, 0, 0], ["O", "36f", 0.0202, 0.1727, 0.3861]], "relaxed_in": "r²SCAN", "starting_structure": "a measured one from the Crystallography Open Database"}, "values": {"host_band_gap_eV": 4.39, "stable_charges": [0, -1, -2], "further_charges_may_be_stable": true, "transition_levels": [{"charges": "0/-1", "above_valence_band_eV": null, "below_conduction_band_eV": null}, {"charges": "-1/-2", "above_valence_band_eV": 1.42, "below_conduction_band_eV": 2.98}], "formation_energy_with_fermi_level_at_valence_band_top_eV": {"0": null, "-1": 2.64, "-2": 4.06}, "formation_energy_with_fermi_level_in_mid_gap_eV": -0.34, "growth_for_these_energies": {"favours_the_defect": "most", "chemical_potentials_from_elements_at_0_K_eV": {"Zn": -2.45}, "in_equilibrium_with": ["O₂ gas at 1000 K and 1 bar", "solid Sr₄PtO₆ from the Materials Project", "solid SrPt₂O₄ (structure by analogy)"]}, "opposite_growth": {"chemical_potentials_from_elements_at_0_K_eV": {"Zn": -1.59}, "in_equilibrium_with": ["solid Pt₇Zn (structure by analogy)", "solid SrZnO₂ from the Materials Project"], "adds_to_formation_energy_eV": 0.86}, "unpaired_electrons": {"0": 2, "-1": 1, "-2": 0}}, "ground_state": {"method": "r²SCAN", "program": "our DFT code", "energy_above_hull_meV_per_atom": 0, "magnetic_order": "none"}, "notes_on_the_results": {"notes": ["Aligned by the mean electrostatic potential, HSE06's valence-band top lies 0.88 eV below r²SCAN's, and its conduction-band bottom 0.47 eV above r²SCAN's, whose gap is 3.04 eV with the supercell's settings. These values leave out spin–orbit coupling, which narrows the ground state's gap by 0.07 eV. Unless it is said below, a deep level stays put while those edges move, so its depth changes by that edge's shift.", "It isn't clear whether one of its orbitals shifts with a band edge from r²SCAN to HSE06, which leaves its acceptor level (between 0.11 and 0.99 eV above the valence-band top) unsettled.", "At a charge of −2, its 6 nearest O (at first 2.19 Å away) move about 0.2 Å outwards. At a charge of −1, with one unpaired electron and 59% of the atoms' spin on two Pt and two O, its 6 nearest O (at first 2.19 Å away) move about 0.2 Å outwards. At a charge of 0, with two unpaired electrons and 47% of the atoms' spin on two Pt and two O, its 6 nearest O (at first 2.19 Å away) move about 0.2 Å outwards.", "The following capture's numbers are only for information, and aren't settled, since its level may in truth be shallow. At a charge of −1 the defect can capture an electron from the conduction-band bottom, which frees 2.98 eV. The atoms then move, by 1.1 amu^½ Å in mass-weighted distance, and give 0.42 eV to phonons, so the emission peaks at 2.56 eV. Of that relaxation, 0.26 eV is the correction for the cell's size, mostly for the ions' polarisation beyond it. The motion and its forces are only those within the cell. By the forces that set off that motion, the phonons' mean energy is 63 meV, and so the Huang–Rhys factor is 6.6. That makes the band 0.38 eV wide at half its height in the cold, and 0.42 eV at 300 K. The two states' parabolas cross 4.0 eV up, which is the classical barrier to capture without light. Any error in HSE06's gap passes into these energies.", "With the Fermi level at the conduction-band bottom, Pt on Zn's site and a distant vacancy of Pt together cost 3.9 eV less, so there this vacancy may turn into such a pair.", "These numbers aren't settled, and are only for information. With the Fermi level at the valence-band top, the formation energy came out at 2.70 eV at a charge of +1 and 1.65 eV at 0. Counted from the valence-band top, the runs put the level (0/−1) at 0.99 eV.", "With the Fermi level at the valence-band top, the formation energy is 3.19 eV at a charge of +2. By these runs that charge is never stable, and in a larger cell the defect may not keep it.", "O₂ is taken as no richer than at 1000 K and 1 bar, and all else is at 0 K. With the Fermi level less than 2.37 eV below the conduction-band bottom its energy is below zero, so it would form until it had pushed the Fermi level back.", "The depth of the level (−1/−2) is nearly all the valence-band top's move to HSE06's and the size correction, so it may in truth be shallow. Each charge's spin was chosen at a k-point that splits degenerate levels, and in PBEsol unless another came close there, so a higher one may be the true one. In such a compound of Pt, HSE06's gap may be too wide as well as too narrow, and the levels' depths err with it. The edges' error also passes into the formation energies of charged states, and of those with a shallow or localised carrier."], "on_the_method": {"known_error": "This sort of defect wasn't checked systematically, but donors' levels deeper than 0.1 eV were 0.4 eV from measured ones on average, and anion vacancies' 0.6 eV; formation energies were 0.5 eV off for Schottky and Frenkel pairs, nearly all in halides, and a like calculation of neutral oxygen vacancies was 0.8 eV off."}}, "run_times": {"this_property": ["Our DFT code, r²SCAN single point (22 atoms, 32 k-points): 11 s on 4 vCPUs (Intel Xeon).", "Our DFT code, HSE06 single point with band energies (22 atoms, 3×3×3 k-mesh, bands at 2 k-points): 35 s on 16 vCPUs (AMD EPYC).", "Our DFT code, r²SCAN single point with band energies (22 atoms, 80 k-points, bands at 4 k-points): 19 s on 4 vCPUs (Intel Xeon).", "Our DFT code, r²SCAN DFPT Γ-point phonons, permittivity and Born charges with their ground state (22 atoms, 32 k-points, further k-points of its own for the field's response): 57 s on 16 vCPUs (Intel Xeon).", "pydefect, finite-size charge corrections, 37 runs: 2 to 5 s each on 4 vCPUs, summing to 96 s.", "Its runs, timed or not, include those on the perfect crystal, and any on an element, but not those behind its hull of competing phases."]}}